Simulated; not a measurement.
{"formula": "CuFeS2", "space_group": "I-42d", "property": "the optical frequencies, with the atoms that move in each", "method": {"name": "lattice dynamics at Γ, starting from the crystal as relaxed in rVV10", "program": "VASP 6.6.1", "run_in": "rVV10", "as_run": ["VASP calculated the vibrations at Γ from displacements in rVV10, for the relaxed crystal, in its magnetic order."], "in_general": "The harmonic frequencies at the zone centre of the primitive cell are calculated in the ground state's own method and magnetic order, for a metal or an insulator. They leave out the longitudinal shift, anharmonicity and the rest of the zone, so they can't show that a crystal is stable. Against 15 or more crystals' measurements, r²SCAN's and HSE06's highest frequency was typically 2 or 3% off, more if soft. Our DFT code gives the force constants, or VASP the forces on displaced atoms, from which our own scripts take them. The scripts impose the crystal's symmetry and the acoustic sum rule, and find the modes.", "caveats": ["The ground state's runs didn't search the filling of the open d or f shell, so a state of lower energy, perhaps with a gap, may have been missed."]}, "notes": ["VASP calculated the vibrations at Γ from displacements in rVV10, for the relaxed crystal, in its magnetic order."], "structure": {"cell": {"a": 5.289, "c": 10.408}, "sites": [["Cu", "4a", 0, 0, 0], ["Fe", "4b", 0, 0, 0.5], ["S", "8d", 0.2612, 0.25, 0.125]], "relaxed_in": "rVV10", "starting_structure": "a measured one from the Crystallography Open Database"}, "values": {"lowest_optical_vibration_at_Γ_in_cm⁻¹": 78, "highest_vibration_at_Γ_without_the_longitudinal_shift_in_cm⁻¹": 357}, "notes_on_the_results": {"notes": ["Optical vibrations at Γ in cm⁻¹, each with the element that has the largest share of its kinetic energy: 78 (×2, 74% Cu), 83 (60% Cu), 85 (45% Cu), 102 (×2, 52% Fe), 175 (×2, 48% Cu), 185 (48% Fe), 250 (75% S), 254 (×2, 77% S), 275 (100% S), 282 (100% S), 301 (×2, 61% S), 320 (70% S), 321 (100% S), 343 (×2, 68% S), 357 (71% S).", "Each element's frequency in cm⁻¹, if one of its atoms moved in every primitive cell, all in step, with the other atoms held, as a root mean square over sites and directions: Cu 133, Fe 213 and S 268. The root mean square of all the frequencies at Γ, with the three acoustic ones as zero, is 227 cm⁻¹."]}, "run_times": {"this_calculation": ["VASP, rVV10 forces in one displaced cell for Γ phonons, 7 runs (8 atoms, 600 k-points, spin-polarised): 9.6 to 22 min each on 16 vCPUs, summing to 1.9 h."]}}